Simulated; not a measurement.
{"formula": "EuCdPb", "space_group": "P6_3mc", "property": "magnetic moments under pressure", "method": {"name": "r²SCAN, from cells of slightly less and more volume with the shape and atoms relaxed, at 0 K", "program": "dft", "known_error": "In our tests of r²SCAN on three strongly magnetic metals, the net moment's fall with pressure was within 12% of the measured one in two of them, but three times too small in YFe₂, and in 29 crystals whose d ln m/d ln V was 1 or more, another meta-GGA found no magnetic order in half, and typically differed by a factor of two in the rest."}, "notes": ["The values leave out spin–orbit coupling.", "The remaining notes are on the crystal's structure and ground state.", "r²SCAN puts Eu's filled 4f levels too high, which narrows the gap of a compound of divalent Eu or closes it, and its volume can be 5% too small.", "r²SCAN can choose the wrong magnetic order in a metal."], "caution": "The crystal's structure or ground state is in some doubt; see the notes after the results.", "structure": {"cell": {"a": 5.025, "c": 7.967}, "sites": [["Eu", "2a", 0, 0, 0], ["Cd", "2b", "1/3", "2/3", 0.2009], ["Pb", "2b", "1/3", "2/3", 0.7917]], "relaxed_in": "r²SCAN", "starting_structure": "a calculated one from the Materials Project"}, "values": {"log_moment_slope_with_log_volume": -0.01, "hydrostatic_bulk_modulus_GPa": 40.0}, "ground_state": {"method": "r²SCAN", "program": "dft", "energy_above_hull_meV_per_atom": 0, "magnetic_order": "ferromagnetic", "kind_of_order_is_decided_in_this_method": false}, "notes_on_the_results": {"notes": ["With 2% less and more volume (steps of 0.02 in ln V), and the shape and atoms relaxed, in the same magnetic order, the pressure changes by +0.83 and −0.76 GPa, which is a bulk modulus of 40.0 GPa. Each 1% of volume changes a by 0.24% and c by 0.52%.", "The integral of the spin density's size, which is 2.40 μB per atom, changes by +0.02% when squeezed and by −0.01% when stretched, so d ln m/d ln V is −0.01. The net moment changes by +0.002 and −0.001 μB per formula unit.", "The remaining notes are on the crystal's structure and ground state.", "Learned potentials relaxed some other structures of this formula and put them higher, and DFT didn't calculate them, so one may still be lower.", "The magnetic order is undecided, since the lowest states are too close to rank with confidence.", "Spin–orbit coupling takes the ground state's density of states at the Fermi level from 0.13 to 0.20 per eV per atom."]}, "run_times": {"this_property": ["r²SCAN relaxation in a fixed cell, 5 runs (6 atoms, 700 k-points, spin-polarised): from 18 s (1 step) to 30 s (3 steps) on 16 vCPUs (AMD EPYC), summing to 1.9 min."]}}